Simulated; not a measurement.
{"material": "amorphous SiO₂/largely crystalline HfO₂ with an oxide layer of 75% Ga and 25% Pr", "family": "dipole layers between amorphous silica and largely crystalline hafnia", "design": {"dopant": "Ga", "codopant": "Pr", "share": 25}, "added_cations_1e14_per_cm2": {"Ga": 5.44, "Pr": 1.81}, "method": "Learned potentials made this structure. NEP89 quenched the two films, and PET-MAD relaxed them, and then, with every mass set to 25 u, melted the middle of the stack at 5000 K, held it at 3200 K for 4.5 ps, cooled it to 1400 K in 9 ps and then to 100 K, and relaxed it. r²SCAN in our DFT code at 500 eV (PAW, Γ point, dipole correction) then relaxed it for up to 12 steps, towards 0.12 eV/Å. Atoms tagged 0 stayed where the potentials put them, and those tagged 2 moved as one body. The undoped stacks' and crystalline oxides' values were calculated beforehand in our DFT code, with the same PAW files. A threshold shift is the vacuum step of a blank, which is the same stack with a layer of HfO₂, less this stack's. The learned potential is poor for open 4f shells, so it melted La in place of Pr, and only the DFT relaxation tells the two apart. There Pr is trivalent, with its 4f electrons held in the core, so their levels are left out of the gap.", "check_against_measurements": "This method missed its check: for six elements, differences between mean shifts were 0.32 V off, where 0.25 was allowed and predicting no change gives 0.44. That supports a large change's direction, and not its size. The other quantities are unchecked. No measured shift was compared for Ga. No measured shift was compared for Pr.", "limits": "There is no silicon channel, gate metal or fixed charge, and the layer was put at the interface by hand. The potentials have no explicit long-range electrostatics. PET-MAD's energies favour large dipoles more than r²SCAN's do, so it probably exaggerates differences between layers. The slab's free faces can set its gap. The melt's height is fixed by an assumed volume for each oxide, which the added thickness mostly repeats.", "note": "This is one small glass. Its step scatters from glass to glass by 0.6 to 1.2 V, depending on the layer, so only the mean of many is a prediction. A state's shares are as our DFT code divides it among the atoms, and another division would give other shares.", "caution": "Some of these results are doubtful; see the notes after them.", "zero_of_the_shifts": "The blank only adds HfO₂ to HfO₂, which should shift nothing, yet its vacuum step lies 0.26 ± 0.05 V from that of the stack with no layer, for an unknown cause. So the zero of these shifts is unsure by about that much, and those from the blank were mostly more negative than the measured ones. This layer's mean shift is negative from the blank and positive from the stack with no layer, so the calculation doesn't show which way it moves a threshold.", "threshold_shift_of_all_cells_V": {"mean": -0.034, "standard_error": 0.068, "cells": 127, "mean_from_the_stack_with_no_layer": 0.227}, "r2SCAN": {"vacuum_step_hafnia_less_silica_eV": -1.809, "slab_gap_eV": 3.839, "highest_filled_state_shares": {"O": 0.95, "Si": 0.01, "Hf": 0.03, "Ga": 0.01, "Pr": 0.01}, "lowest_empty_state_shares": {"O": 0.4, "Si": 0.0, "Hf": 0.59, "Ga": 0.01, "Pr": 0.0}, "threshold_shift_V": 0.289, "largest_force_left_eV_per_angstrom": 0.115, "dopants": {"Ga": {"effective_coordination_number": 4.15, "oxygen_bond_angstrom": 1.877, "share_of_its_oxygens_on_Si": 0.23, "share_of_its_oxygens_on_Hf": 0.73}, "Pr": {"effective_coordination_number": 4.79, "oxygen_bond_angstrom": 2.406, "share_of_its_oxygens_on_Si": 0.4, "share_of_its_oxygens_on_Hf": 0.5}}, "Si_O_Si_bridges": 43, "oxygens_on_one_Si": 9, "O_O_bonds": 0}, "structure_from_the_learned_potentials": {"cell_angstrom": [10.5, 10.5, 29.0], "elements": "O Si O Si O O O Si O O Si Si O O Si Si O Si O Si O O O O O O Si O O Si Si O Si O O O O O O O O O Si O Si Si Si Si O O O O O O O O Si Si O O O O Si Si O O Si O O O O Si O O Hf O Hf O O O O O O O Hf Hf O Hf O O O O O O O O O O O Hf O Hf O O O Hf Hf O Hf O Hf O O O O Hf O O O O O Hf Hf Hf O Hf O Hf O O O O O Hf Hf O Hf Hf Hf O Hf O Hf O O O Ga O Ga O Ga O O Ga Ga Pr O O O Pr Ga O O O", "tags": "10011010111001110001011000111001110010000001100101111000100010110011111012112111111111122212211122222221211122212221212122211111222121122221112211111111111111111111", "positions_angstrom": [[7.287, 2.87, 12.184], [8.084, 5.656, 6.697], [2.458, 1.23, 7.893], [2.601, 0.599, 11.569], [4.042, 6.129, 10.045], [4.621, 7.228, 5.602], [2.584, 3.068, 9.896], [8.967, 0.831, 7.281], [3.681, 6.915, 12.565], [5.115, 8.605, 11.118], [3.136, 3.343, 11.386], [7.81, 8.662, 6.898], [7.625, 8.585, 8.532], [8.254, 6.924, 10.669], [2.999, 6.243, 11.285], [5.402, 10.063, 10.491], [8.011, 5.58, 8.325], [2.859, 3.557, 5.864], [8.404, 7.239, 6.37], [8.123, 9.198, 14.511], [5.014, 1.647, 7.34], [8.726, 0.97, 12.818], [2.559, 2.105, 12.236], [6.356, 9.006, 6.266], [0.539, 3.223, 8.061], [4.599, 8.04, 8.065], [6.254, 3.335, 11.024], [8.376, 5.387, 12.918], [7.918, 9.056, 12.903], [5.016, 5.669, 6.016], [3.93, 6.607, 8.492], [6.826, 0.076, 11.124], [1.23, 7.397, 9.295], [2.436, 4.781, 11.783], [9.648, 1.973, 6.332], [4.716, 5.544, 7.594], [1.315, 0.557, 10.553], [10.43, 6.488, 9.049], [6.643, 5.344, 5.932], [5.637, 10.237, 8.855], [2.336, 6.854, 8.249], [2.965, 3.714, 7.475], [6.07, 1.26, 8.487], [6.758, 4.853, 10.754], [5.044, 7.824, 12.557], [10.417, 3.417, 6.543], [4.815, 8.59, 6.536], [8.246, 10.249, 11.856], [9.85, 0.458, 8.576], [9.47, 9.852, 10.858], [9.632, 9.718, 14.749], [4.072, 0.471, 10.815], [1.724, 7.11, 10.822], [3.967, 4.629, 5.269], [7.546, 1.38, 7.839], [0.984, 8.976, 9.141], [8.116, 2.314, 13.499], [3.644, 0.997, 6.751], [3.87, 9.921, 6.321], [9.304, 4.615, 6.312], [4.72, 3.466, 11.562], [1.226, 3.705, 5.56], [8.672, 6.891, 9.122], [7.457, 5.958, 11.746], [8.76, 9.914, 6.493], [3.258, 1.998, 5.504], [0.144, 10.231, 9.781], [4.897, 8.762, 13.862], [6.13, 2.36, 9.715], [7.77, 7.748, 15.158], [0.048, 8.737, 17.144], [2.073, 2.758, 8.428], [1.56, 4.972, 19.953], [3.17, 8.932, 21.909], [1.7, 3.55, 18.477], [10.202, 1.261, 17.267], [1.418, 7.818, 22.195], [4.918, 7.08, 20.028], [2.248, 9.26, 15.369], [6.52, 1.022, 17.628], [1.142, 10.266, 19.338], [8.662, 7.527, 20.117], [5.06, 2.367, 19.791], [4.958, 2.948, 16.537], [2.973, 0.699, 19.56], [3.04, 6.398, 19.566], [8.924, 10.176, 19.398], [10.169, 10.404, 23.298], [8.417, 4.002, 23.724], [4.916, 4.002, 23.731], [5.186, 6.758, 15.93], [8.42, 1.196, 23.673], [1.42, 9.256, 23.721], [2.742, 7.37, 17.933], [10.154, 3.561, 18.915], [2.876, 3.956, 14.486], [10.168, 8.932, 21.908], [8.417, 9.254, 23.724], [4.918, 6.445, 23.674], [3.17, 5.152, 23.3], [10.165, 1.155, 21.713], [3.17, 10.401, 23.3], [1.415, 6.446, 23.666], [8.153, 2.181, 19.844], [1.414, 1.198, 23.67], [10.067, 1.301, 19.378], [10.133, 5.556, 19.874], [1.073, 3.661, 16.527], [6.668, 10.402, 23.3], [3.171, 3.682, 21.909], [8.417, 2.566, 22.198], [4.705, 10.25, 19.665], [6.664, 3.683, 21.91], [3.17, 1.155, 21.718], [4.919, 9.253, 23.727], [0.58, 10.311, 15.877], [6.663, 6.406, 21.718], [4.47, 9.227, 16.671], [6.666, 8.934, 21.908], [1.488, 2.205, 20.072], [10.168, 6.404, 21.713], [8.417, 7.817, 22.197], [6.667, 5.151, 23.302], [3.341, 7.616, 16.132], [6.385, 4.723, 18.476], [10.239, 8.62, 19.143], [1.661, 6.602, 15.485], [6.209, 8.421, 16.428], [1.421, 4.004, 23.723], [3.17, 6.405, 21.716], [4.922, 1.196, 23.676], [8.25, 4.976, 20.008], [8.42, 6.443, 23.668], [3.049, 2.494, 15.683], [6.816, 6.481, 19.536], [10.169, 3.68, 21.908], [4.918, 7.815, 22.199], [1.42, 2.566, 22.196], [10.169, 5.152, 23.297], [1.288, 7.601, 20.134], [6.412, 0.776, 19.508], [6.977, 7.79, 18.098], [4.917, 2.565, 22.2], [6.667, 1.157, 21.716], [7.007, 2.342, 14.66], [9.648, 5.775, 15.475], [0.118, 6.944, 16.457], [4.339, 1.046, 14.93], [3.556, 10.028, 14.262], [10.21, 6.558, 18.223], [9.863, 2.85, 16.237], [3.484, 4.634, 18.473], [6.27, 6.763, 12.568], [8.07, 3.69, 18.669], [4.982, 3.549, 18.256], [0.901, 4.834, 14.106], [2.829, 1.885, 17.912], [2.545, 10.03, 12.736], [8.33, 3.626, 16.868], [7.501, 5.3, 15.108], [6.02, 1.362, 15.855], [7.02, 10.108, 15.345], [9.414, 3.047, 14.306], [1.488, 1.38, 15.128]]}, "structure_after_r2SCAN": {"cell_angstrom": [10.5, 10.5, 29.0], "elements": "O Si O Si O O O Si O O Si Si O O Si Si O Si O Si O O O O O O Si O O Si Si O Si O O O O O O O O O Si O Si Si Si Si O O O O O O O O Si Si O O O O Si Si O O Si O O O O Si O O Hf O Hf O O O O O O O Hf Hf O Hf O O O O O O O O O O O Hf O Hf O O O Hf Hf O Hf O Hf O O O O Hf O O O O O Hf Hf Hf O Hf O Hf O O O O O Hf Hf O Hf Hf Hf O Hf O Hf O O O Ga O Ga O Ga O O Ga Ga Pr O O O Pr Ga O O O", "tags": "10011010111001110001011000111001110010000001100101111000100010110011111012112111111111122212211122222221211122212221212122211111222121122221112211111111111111111111", "positions_angstrom": [[7.298, 2.757, 12.126], [8.084, 5.656, 6.697], [2.458, 1.23, 7.893], [2.57, 0.511, 11.529], [4.011, 6.061, 10.028], [4.621, 7.228, 5.602], [2.6, 3.036, 9.895], [8.967, 0.831, 7.281], [3.69, 6.813, 12.536], [5.109, 8.501, 11.041], [3.144, 3.27, 11.396], [7.81, 8.662, 6.898], [7.625, 8.585, 8.532], [8.265, 6.864, 10.654], [2.966, 6.166, 11.27], [5.372, 9.987, 10.46], [8.011, 5.58, 8.325], [2.859, 3.557, 5.864], [8.404, 7.239, 6.37], [8.132, 8.92, 14.377], [5.014, 1.647, 7.34], [8.721, 0.781, 12.72], [2.559, 2.013, 12.214], [6.356, 9.006, 6.266], [0.539, 3.223, 8.061], [4.599, 8.04, 8.065], [6.244, 3.274, 11.015], [8.388, 5.219, 12.824], [7.891, 8.846, 12.772], [5.016, 5.669, 6.016], [3.93, 6.607, 8.492], [6.786, -0.013, 11.115], [1.23, 7.395, 9.294], [2.408, 4.701, 11.789], [9.648, 1.973, 6.332], [4.716, 5.544, 7.594], [1.253, 0.555, 10.552], [10.43, 6.488, 9.049], [6.643, 5.344, 5.932], [5.637, 10.237, 8.855], [2.336, 6.854, 8.249], [2.965, 3.714, 7.475], [6.07, 1.26, 8.487], [6.769, 4.762, 10.686], [5.072, 7.691, 12.464], [10.417, 3.417, 6.543], [4.815, 8.59, 6.536], [8.211, 10.074, 11.772], [9.85, 0.458, 8.576], [9.434, 9.708, 10.77], [9.635, 9.458, 14.578], [4.035, 0.383, 10.771], [1.714, 7.065, 10.815], [3.967, 4.629, 5.269], [7.546, 1.38, 7.839], [0.984, 8.976, 9.141], [8.092, 2.099, 13.401], [3.644, 0.997, 6.751], [3.87, 9.921, 6.321], [9.304, 4.615, 6.312], [4.725, 3.416, 11.599], [1.226, 3.705, 5.56], [8.682, 6.887, 9.111], [7.481, 5.85, 11.679], [8.76, 9.914, 6.493], [3.258, 1.998, 5.504], [0.118, 10.203, 9.767], [4.949, 8.612, 13.776], [6.089, 2.324, 9.714], [7.81, 7.461, 15.016], [0.027, 8.383, 16.95], [2.073, 2.758, 8.428], [1.428, 4.562, 19.725], [3.047, 8.449, 21.7], [1.596, 3.117, 18.295], [10.144, 0.923, 17.078], [1.295, 7.335, 21.986], [4.796, 6.663, 19.834], [2.222, 8.878, 15.18], [6.423, 0.573, 17.478], [1.036, 9.848, 19.131], [8.544, 7.101, 19.913], [4.93, 1.872, 19.649], [4.94, 2.571, 16.43], [2.886, 0.265, 19.359], [2.926, 5.968, 19.34], [8.802, 9.767, 19.163], [10.046, 9.922, 23.089], [8.294, 3.52, 23.515], [4.793, 3.519, 23.522], [5.202, 6.424, 15.625], [8.297, 0.714, 23.464], [1.297, 8.774, 23.512], [2.668, 6.847, 17.653], [10.034, 3.133, 18.714], [2.903, 3.694, 14.435], [10.044, 8.449, 21.699], [8.294, 8.771, 23.514], [4.794, 5.962, 23.465], [3.046, 4.669, 23.091], [10.042, 0.672, 21.504], [3.047, 9.918, 23.091], [1.292, 5.963, 23.458], [8.032, 1.749, 19.664], [1.291, 0.715, 23.461], [9.957, 0.889, 19.172], [10.015, 5.154, 19.636], [0.99, 3.314, 16.361], [6.545, 9.92, 23.091], [3.048, 3.2, 21.7], [8.293, 2.084, 21.989], [4.599, 9.784, 19.476], [6.541, 3.2, 21.701], [3.047, 0.672, 21.509], [4.796, 8.77, 23.518], [0.59, 9.984, 15.715], [6.54, 5.923, 21.509], [4.38, 8.788, 16.54], [6.542, 8.451, 21.699], [1.378, 1.767, 19.871], [10.045, 5.922, 21.504], [8.294, 7.335, 21.988], [6.544, 4.668, 23.093], [3.304, 7.202, 15.869], [6.226, 4.292, 18.389], [10.13, 8.215, 18.929], [1.568, 6.282, 15.214], [6.155, 8.106, 16.224], [1.298, 3.521, 23.514], [3.046, 5.923, 21.507], [4.798, 0.713, 23.467], [8.146, 4.558, 19.831], [8.296, 5.96, 23.458], [3.062, 2.167, 15.534], [6.694, 6.06, 19.342], [10.046, 3.198, 21.699], [4.795, 7.332, 21.99], [1.297, 2.084, 21.987], [10.046, 4.669, 23.088], [1.172, 7.163, 19.912], [6.325, 0.26, 19.34], [6.858, 7.337, 17.872], [4.794, 2.082, 21.991], [6.544, 0.674, 21.507], [6.967, 2.068, 14.535], [9.613, 5.353, 15.373], [0.066, 6.601, 16.255], [4.352, 0.736, 14.78], [3.501, 9.755, 14.138], [10.064, 6.206, 18.004], [9.753, 2.577, 16.139], [3.385, 4.176, 18.331], [6.273, 6.613, 12.49], [7.919, 3.271, 18.519], [4.867, 3.079, 18.164], [0.827, 4.45, 13.989], [2.765, 1.477, 17.727], [2.5, 9.87, 12.62], [8.178, 3.284, 16.725], [7.434, 5.044, 14.954], [6.014, 1.042, 15.711], [7.036, 9.814, 15.226], [9.385, 2.796, 14.21], [1.536, 1.016, 14.959]]}, "notes_on_the_results": {"known_limit": "Where our DFT code holds a lanthanide's 4f shell in the core, it uses pslibrary's PAW files with an added f projector. That projector was set by agreement with VASP, so a repeat in VASP isn't wholly independent. "}, "run_times": ["melt and quench of 2 cells with the learned potential PET-MAD, 64 runs (164 atoms): 2,189 to 5,315 s each on 4 vCPUs (AMD EPYC, Intel Xeon).", "r²SCAN relaxation in our DFT code, 127 runs (164 atoms): 112 to 1,288 s each on 16 vCPUs (AMD EPYC, Intel Xeon).", "HSE06 single point in our DFT code, 4 runs (164 atoms): 423 to 804 s each on 16 vCPUs (AMD EPYC, Intel Xeon).", "r²SCAN relaxation in our DFT code (164 atoms): 599 s on 16 vCPUs (AMD EPYC)."]}